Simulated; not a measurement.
{"series": "elimination from an adsorbed fragment, as the face changes (reaction: BH₂* + H* → BH* + H₂(g); crystal: Si; cover of the other sites: H)", "what_changes": "the face", "about": "These values are gathered from the members' own records, and the series may have further members that aren't given here. A pair of members is compared in the methods that have both. The methods disagree on it if two put it in opposite orders, each by more than any stated margin, and it's otherwise too close to tell if one is within that margin. Signs are counted likewise. A percentage is null where the mean size is within the margin. Agreement between methods doesn't show that they're right.", "quantities": [{"quantity": "the barrier from the lowest earlier minimum on the surface to the saddle, in eV", "methods_and_checks": [{"for": ["(001)-2×1 with rebonded SB steps, at two neighbouring rebonded atoms at a step's foot (Si–BH₂ and Si–H)"], "about": "Plane-wave PAW DFT on slabs in the DFT code, with no zero-point terms. A learned potential proposed the structures, r²SCAN+rVV10 converged them, and any other method is a single point on those. This sort of step hasn't been checked against measurements. Where 17 of our saddles' energies from the gas were set against experiments, mostly for small molecules on silicon and metals, r²SCAN+rVV10 was off by 0.38 eV on average (70% of their mean size), and too low in 16. On the same structures the error was 0.30 eV (55%) in rev-vdW-DF2, 0.28 eV (51%) in RPBE. RPBE has no dispersion term, so can put a state that dispersion binds, as it does a large adsorbed molecule, far too high. The methods' agreement is therefore also counted without it. A value “on a cluster” is a hybrid's on the slab, corrected to the named method on a cluster that is cut from it, and so isn't independent of that hybrid's."}, {"for": ["(001)-2×1 with unrebonded SB steps, at two neighbouring atoms of a step's edge (Si–BH₂ and Si–H)", "(001)-2×1, at the two atoms of one dimer (Si–BH₂ and Si–H)"], "about": "Plane-wave PAW DFT on slabs in the DFT code, with no zero-point terms. A learned potential proposed the structures, r²SCAN+rVV10 converged them, and any other method is a single point on those. This sort of step hasn't been checked against measurements. Where 17 of our saddles' energies from the gas were set against experiments, mostly for small molecules on silicon and metals, r²SCAN+rVV10 was off by 0.38 eV on average (70% of their mean size), and too low in 16. On the same structures the error was 0.30 eV (55%) in rev-vdW-DF2, 0.28 eV (51%) in RPBE. RPBE has no dispersion term, so can put a state that dispersion binds, as it does a large adsorbed molecule, far too high. The methods' agreement is therefore also counted without it."}], "members": [{"member": "(001)-2×1 with rebonded SB steps, at two neighbouring rebonded atoms at a step's foot (Si–BH₂ and Si–H)", "note": "No saddle was found, and the barrier is unknown."}, {"member": "(001)-2×1 with unrebonded SB steps, at two neighbouring atoms of a step's edge (Si–BH₂ and Si–H)", "note": "Its own record lists a doubt. In its lowest product a fragment is also bonded to a further atom of the surface, and other members may have missed such a form.", "r²SCAN+rVV10": 2.59, "HSE06-D3(BJ)": 2.61, "rev-vdW-DF2": 2.39, "RPBE": 2.45}, {"member": "(001)-2×1, at the two atoms of one dimer (Si–BH₂ and Si–H)", "note": "Its own record lists a doubt.", "r²SCAN+rVV10": 2.72, "HSE06-D3(BJ)": 2.77, "rev-vdW-DF2": 2.52, "RPBE": 2.57, "ωB97M-V": 3.15}], "agreement": {"margin": 0.03, "all methods but RPBE": {"on_each_member's_sign": {"agree": 2, "disagree": 0}, "on_each_pair's_order": {"agree": 1, "disagree": 0}}, "all methods": {"on_each_member's_sign": {"agree": 2, "disagree": 0}, "on_each_pair's_order": {"agree": 1, "disagree": 0}}, "HSE06-D3(BJ) against r²SCAN+rVV10": {"on_each_member's_sign": {"agree": 2, "disagree": 0}, "on_each_pair's_order": {"agree": 1, "disagree": 0}, "mean_difference": 0.035, "mean_absolute_difference_as_percent_of_the_mean_size": 1.3, "mean_absolute_difference_in_changes_between_members_as_percent_of_their_mean_size": 23.1}, "rev-vdW-DF2 against r²SCAN+rVV10": {"on_each_member's_sign": {"agree": 2, "disagree": 0}, "on_each_pair's_order": {"agree": 1, "disagree": 0}, "mean_difference": -0.2, "mean_absolute_difference_as_percent_of_the_mean_size": 7.5, "mean_absolute_difference_in_changes_between_members_as_percent_of_their_mean_size": 0.0}, "RPBE against r²SCAN+rVV10": {"on_each_member's_sign": {"agree": 2, "disagree": 0}, "on_each_pair's_order": {"agree": 1, "disagree": 0}, "mean_difference": -0.145, "mean_absolute_difference_as_percent_of_the_mean_size": 5.5, "mean_absolute_difference_in_changes_between_members_as_percent_of_their_mean_size": 7.7}}}, {"quantity": "the largest rise on the whole way from the reactants to the products, any desorption included, in eV", "methods_and_checks": [{"for": ["(001)-2×1 with rebonded SB steps, at two neighbouring rebonded atoms at a step's foot (Si–BH₂ and Si–H)"], "about": "Plane-wave PAW DFT on slabs in the DFT code, with no zero-point terms. A learned potential proposed the structures, r²SCAN+rVV10 converged them, and any other method is a single point on those. This sort of step hasn't been checked against measurements. Where 17 of our saddles' energies from the gas were set against experiments, mostly for small molecules on silicon and metals, r²SCAN+rVV10 was off by 0.38 eV on average (70% of their mean size), and too low in 16. On the same structures the error was 0.30 eV (55%) in rev-vdW-DF2, 0.28 eV (51%) in RPBE. RPBE has no dispersion term, so can put a state that dispersion binds, as it does a large adsorbed molecule, far too high. The methods' agreement is therefore also counted without it. A value “on a cluster” is a hybrid's on the slab, corrected to the named method on a cluster that is cut from it, and so isn't independent of that hybrid's."}, {"for": ["(001)-2×1 with unrebonded SB steps, at two neighbouring atoms of a step's edge (Si–BH₂ and Si–H)", "(001)-2×1, at the two atoms of one dimer (Si–BH₂ and Si–H)"], "about": "Plane-wave PAW DFT on slabs in the DFT code, with no zero-point terms. A learned potential proposed the structures, r²SCAN+rVV10 converged them, and any other method is a single point on those. This sort of step hasn't been checked against measurements. Where 17 of our saddles' energies from the gas were set against experiments, mostly for small molecules on silicon and metals, r²SCAN+rVV10 was off by 0.38 eV on average (70% of their mean size), and too low in 16. On the same structures the error was 0.30 eV (55%) in rev-vdW-DF2, 0.28 eV (51%) in RPBE. RPBE has no dispersion term, so can put a state that dispersion binds, as it does a large adsorbed molecule, far too high. The methods' agreement is therefore also counted without it."}], "members": [{"member": "(001)-2×1 with rebonded SB steps, at two neighbouring rebonded atoms at a step's foot (Si–BH₂ and Si–H)", "note": "No saddle was found, and the barrier is unknown."}, {"member": "(001)-2×1 with unrebonded SB steps, at two neighbouring atoms of a step's edge (Si–BH₂ and Si–H)", "note": "Its own record lists a doubt. In its lowest product a fragment is also bonded to a further atom of the surface, and other members may have missed such a form.", "r²SCAN+rVV10": 2.59, "HSE06-D3(BJ)": 2.61, "rev-vdW-DF2": 2.39, "RPBE": 2.45}, {"member": "(001)-2×1, at the two atoms of one dimer (Si–BH₂ and Si–H)", "note": "Its own record lists a doubt.", "r²SCAN+rVV10": 2.72, "HSE06-D3(BJ)": 2.77, "rev-vdW-DF2": 2.52, "RPBE": 2.57, "ωB97M-V": 3.15}], "agreement": {"margin": 0.03, "all methods but RPBE": {"on_each_member's_sign": {"agree": 2, "disagree": 0}, "on_each_pair's_order": {"agree": 1, "disagree": 0}}, "all methods": {"on_each_member's_sign": {"agree": 2, "disagree": 0}, "on_each_pair's_order": {"agree": 1, "disagree": 0}}, "HSE06-D3(BJ) against r²SCAN+rVV10": {"on_each_member's_sign": {"agree": 2, "disagree": 0}, "on_each_pair's_order": {"agree": 1, "disagree": 0}, "mean_difference": 0.035, "mean_absolute_difference_as_percent_of_the_mean_size": 1.3, "mean_absolute_difference_in_changes_between_members_as_percent_of_their_mean_size": 23.1}, "rev-vdW-DF2 against r²SCAN+rVV10": {"on_each_member's_sign": {"agree": 2, "disagree": 0}, "on_each_pair's_order": {"agree": 1, "disagree": 0}, "mean_difference": -0.2, "mean_absolute_difference_as_percent_of_the_mean_size": 7.5, "mean_absolute_difference_in_changes_between_members_as_percent_of_their_mean_size": 0.0}, "RPBE against r²SCAN+rVV10": {"on_each_member's_sign": {"agree": 2, "disagree": 0}, "on_each_pair's_order": {"agree": 1, "disagree": 0}, "mean_difference": -0.145, "mean_absolute_difference_as_percent_of_the_mean_size": 5.5, "mean_absolute_difference_in_changes_between_members_as_percent_of_their_mean_size": 7.7}}}, {"quantity": "the reaction energy, in eV"}]}